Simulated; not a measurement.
{"formula": "Ti5Ta2Mo5", "space_group": "C2/m", "property": "electric field gradients and quadrupole couplings", "method": {"name": "r²SCAN", "program": "dft", "known_error": "In our tests on 74 crystals, 83 quadrupole couplings of various elements lay typically 10% from the measured ones, and within 25% four times in five, though small ones can be far off."}, "notes": ["The gradients are for atoms at rest. Vzz is the tensor's principal value of largest size. A coupling is the size of eQVzz/h, for the isotope's tabulated quadrupole moment Q (Stone, IAEA, INDC(NDS)-0833, 2021). A site's number counts its element's sites in the structure's order.", "Spin–orbit coupling is left out, which can move the gradients at and beside Ta. In our tests it moved some heavy elements' by next to nothing, and Bi's in Bi₂Se₃ by over half."], "caution": "Some of these results are doubtful; see the notes after them.", "values": {"sites": {"Ti1": {"Vzz_1e21_V_per_m2": 0.8, "asymmetry": 0.82, "Vzz_axis": "along c", "isotope": "49Ti", "quadrupole_coupling_size_MHz": 4.75, "highest_NQR_line_MHz": 0.945}, "Ti2": {"Vzz_1e21_V_per_m2": -0.92, "asymmetry": 0.15, "Vzz_axis": "at 89° to its shortest bond (to Mo)", "isotope": "49Ti", "quadrupole_coupling_size_MHz": 5.49, "highest_NQR_line_MHz": 1.17}, "Ti3": {"Vzz_1e21_V_per_m2": -1.36, "asymmetry": 0.14, "Vzz_axis": "at 76° to its shortest bond (to Mo)", "isotope": "49Ti", "quadrupole_coupling_size_MHz": 8.14, "highest_NQR_line_MHz": 1.74}, "Ta": {"Vzz_1e21_V_per_m2": 6.04, "asymmetry": 0.28, "isotope": "181Ta", "quadrupole_coupling_size_MHz": 463, "highest_NQR_line_MHz": 98.5}, "Mo1": {"Vzz_1e21_V_per_m2": 6.65, "asymmetry": 0.95, "isotope": "95Mo", "quadrupole_coupling_size_MHz": 3.54, "highest_NQR_line_MHz": 0.943}, "Mo2": {"Vzz_1e21_V_per_m2": 6.01, "asymmetry": 0.3, "isotope": "95Mo", "quadrupole_coupling_size_MHz": 3.2, "highest_NQR_line_MHz": 0.943}, "Mo3": {"Vzz_1e21_V_per_m2": -1.67, "asymmetry": 0.41, "isotope": "95Mo", "quadrupole_coupling_size_MHz": 0.889, "highest_NQR_line_MHz": 0.259}}}, "structure": {"cell": {"a": 13.27, "b": 3.183, "c": 10.293, "beta": 115.31}, "sites": [["Ti", "2a", 0, 0, 0], ["Ti", "4i", 0.0857, 0, 0.7513], ["Ti", "4i", 0.1587, 0, 0.5093], ["Ta", "4i", 0.4055, 0, 0.7474], ["Mo", "2d", 0, 0.5, 0.5], ["Mo", "4i", 0.2486, 0, 0.2419], ["Mo", "4i", 0.3284, 0, 0.9962]], "relaxed_in": "r²SCAN", "starting_structure": "a calculated one from the Alexandria database"}, "ground_state": {"method": "r²SCAN", "program": "dft", "energy_above_hull_meV_per_atom": 78, "magnetic_order": "none"}, "notes_on_the_results": {"notes": ["At Ta, Mo1, Mo2 and Mo3, a coarser mesh of k-points may change the gradient by up to a quarter, or by 0.04 × 10²¹ V/m² where it is small.", "Where the asymmetry is near 1, Vzz's sign and axis say little."]}, "run_times": {"this_property": ["r²SCAN single point with electric field gradients, 2 runs (12 atoms): 22 s (480 k-points) and 30 s (1,152 k-points) on 16 vCPUs."]}}